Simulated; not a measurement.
{"material": "amorphous SiO₂/largely crystalline HfO₂ with an oxide layer of 50% B and 50% Sc", "family": "dipole layers between amorphous silica and largely crystalline hafnia", "design": {"dopant": "B", "codopant": "Sc", "share": 50}, "added_cations_1e14_per_cm2": {"B": 3.63, "Sc": 3.63}, "method": "Learned potentials made this structure. NEP89 quenched the two films, and PET-MAD relaxed them, and then, with every mass set to 25 u, melted the middle of the stack at 5000 K, held it at 3200 K for 4.5 ps, cooled it to 1400 K in 9 ps and then to 100 K, and relaxed it. r²SCAN at 500 eV (PAW, Γ point, dipole correction) then relaxed it for up to 12 steps, towards 0.12 eV/Å. Atoms tagged 0 stayed where the potentials put them, and those tagged 2 moved as one body. The undoped stacks' and crystalline oxides' values were calculated beforehand in the DFT code, with the same PAW files. A threshold shift is the vacuum step of a blank, which is the same stack with a layer of HfO₂, less this stack's.", "check_against_measurements": "This method missed its check: for six elements, differences between mean shifts were 0.32 V off, where 0.25 was allowed and predicting no change gives 0.44. That supports a large change's direction, and not its size. The other quantities are unchecked. No measured shift was compared for B. Measured with Sc alone, in other stacks: −0.05 V for a whole film of its oxide, with fixed charge taken out (Adachi et al., ECS Transactions 11(4), 157, 2007).", "limits": "There is no silicon channel, gate metal or fixed charge, and the layer was put at the interface by hand. The potentials have no explicit long-range electrostatics. PET-MAD's energies favour large dipoles more than r²SCAN's do, so it probably exaggerates differences between layers. The slab's free faces can set its gap. The melt's height is fixed by an assumed volume for each oxide, which the added thickness mostly repeats.", "note": "This is one small glass. Its step scatters from glass to glass by 0.6 to 1.2 V, depending on the layer, so only the mean of many is a prediction. A state's shares are as the DFT code divides it among the atoms, and another division would give other shares.", "zero_of_the_shifts": "The blank only adds HfO₂ to HfO₂, which should shift nothing, yet its vacuum step lies 0.26 ± 0.05 V from that of the stack with no layer, for an unknown cause. So the zero of these shifts is unsure by about that much, and those from the blank were mostly more negative than the measured ones. This layer's mean shift is negative from the blank and positive from the stack with no layer, so the calculation doesn't show which way it moves a threshold.", "threshold_shift_of_all_cells_V": {"mean": -0.208, "standard_error": 0.075, "cells": 126, "mean_from_the_stack_with_no_layer": 0.061}, "r2SCAN": {"vacuum_step_hafnia_less_silica_eV": -1.76, "slab_gap_eV": 4.084, "highest_filled_state_shares": {"Si": 0.02, "O": 0.94, "Hf": 0.03, "B": 0.0, "Sc": 0.0}, "lowest_empty_state_shares": {"Si": 0.0, "O": 0.4, "Hf": 0.58, "B": 0.0, "Sc": 0.01}, "threshold_shift_V": 0.798, "largest_force_left_eV_per_angstrom": 0.091, "dopants": {"B": {"effective_coordination_number": 2.93, "oxygen_bond_angstrom": 1.379, "share_of_its_oxygens_on_Si": 0.09, "share_of_its_oxygens_on_Hf": 0.64}, "Sc": {"effective_coordination_number": 4.66, "oxygen_bond_angstrom": 2.052, "share_of_its_oxygens_on_Si": 0.24, "share_of_its_oxygens_on_Hf": 0.82}}, "Si_O_Si_bridges": 44, "oxygens_on_one_Si": 8, "O_O_bonds": 0}, "structure_from_the_learned_potentials": {"cell_angstrom": [10.5, 10.5, 29.0], "elements": "Si O Si O O Si Si O Si O O O O Si O Si O O O O Si O Si O O Si Si Si O O O O Si O O Si O O O Si O O O Si O Si O O O O O O O Si Si O O O O O O O Si Si Si O Si O O Si O O Hf Hf Hf Hf Hf O O O Hf Hf O Hf Hf O O O O O O Hf O O O O O O Hf Hf O Hf O O O O O O Hf O O O Hf O Hf O Hf Hf O O O O O Hf O Hf O O O O O Hf Hf O Hf Hf O O O O O O O O O O B O Sc O Sc O O O O B O O Sc O B O Sc B", "tags": "11110010100100000000010111100001010100101010001010110011000111111111001122212222211122112112121211111212111212122212112122121212122112212111212211111111111111111111", "positions_angstrom": [[7.135, 4.758, 9.233], [4.886, 2.425, 11.964], [0.854, 1.938, 11.202], [10.166, 1.458, 12.188], [0.617, 8.298, 5.894], [5.634, 7.336, 8.575], [5.46, 3.922, 11.552], [6.863, 6.361, 9.024], [9.62, 8.557, 11.88], [8.092, 10.269, 7.97], [0.619, 5.64, 6.03], [4.869, 8.121, 9.801], [3.835, 1.949, 5.404], [0.667, 4.243, 6.86], [4.625, 6.351, 7.749], [8.202, 0.136, 6.376], [4.425, 3.103, 7.645], [7.179, 9.641, 5.564], [0.771, 4.534, 8.458], [8.822, 2.155, 8.604], [4.677, 1.736, 8.484], [5.882, 4.026, 9.966], [8.435, 2.931, 7.238], [2.349, 9.13, 9.961], [6.755, 4.245, 12.418], [3.116, 6.07, 11.819], [3.793, 1.392, 11.336], [1.352, 7.004, 6.49], [7.817, 1.752, 6.253], [5.42, 7.312, 5.402], [9.778, 3.491, 6.538], [10.234, 9.061, 10.439], [3.579, 0.453, 6.047], [9.516, 4.806, 12.542], [2.006, 3.444, 6.427], [3.731, 8.812, 10.765], [9.753, 10.49, 5.896], [1.272, 7.04, 8.123], [3.462, 7.666, 11.9], [5.799, 8.831, 5.969], [4.144, 10.28, 11.43], [2.869, 7.014, 5.941], [2.312, 1.786, 11.923], [7.788, 0.97, 9.019], [6.238, 1.427, 8.808], [0.658, 9.84, 6.392], [8.434, 4.427, 10.131], [2.009, 0.063, 5.837], [10.41, 6.026, 10.326], [0.725, 9.852, 8.001], [8.01, 0.722, 10.584], [8.461, 7.414, 12.023], [3.978, 0.544, 7.625], [3.627, 3.347, 6.25], [2.072, 5.769, 14.807], [0.878, 0.902, 9.965], [5.976, 8.555, 7.562], [4.214, 4.76, 5.651], [7.401, 4.099, 7.761], [2.359, 5.609, 13.203], [0.204, 7.918, 12.894], [3.758, 1.813, 9.786], [9.797, 4.648, 10.951], [1.159, 5.897, 9.302], [8.671, 0.83, 12.039], [4.39, 5.099, 11.791], [0.925, 9.82, 9.599], [2.01, 4.51, 15.912], [4.566, 9.791, 5.486], [4.319, 6.324, 6.146], [0.41, 3.447, 10.814], [2.411, 5.847, 10.34], [6.857, 4.352, 22.066], [9.445, 2.599, 23.164], [4.194, 9.601, 23.157], [2.693, 4.268, 17.923], [9.447, 9.599, 23.162], [8.298, 0.852, 23.59], [5.448, 6.1, 21.581], [2.727, 6.101, 21.777], [1.611, 4.352, 22.068], [7.84, 7.9, 18.088], [4.068, 4.38, 19.436], [10.487, 2.614, 19.47], [9.444, 6.098, 23.164], [5.488, 4.355, 23.541], [9.38, 0.776, 19.665], [1.411, 2.594, 17.931], [0.238, 7.854, 23.53], [6.419, 7.835, 19.875], [8.877, 9.844, 12.62], [1.611, 7.852, 22.061], [1.959, 6.292, 18.417], [8.297, 4.352, 23.592], [1.475, 7.924, 19.93], [0.238, 4.347, 23.538], [9.216, 9.705, 17.704], [1.369, 0.907, 19.957], [5.348, 6.043, 19.307], [2.593, 0.888, 18.302], [3.949, 2.496, 17.62], [6.86, 7.847, 22.062], [4.038, 0.896, 19.762], [2.724, 2.604, 21.78], [4.831, 10.44, 15.658], [7.551, 0.895, 16.194], [7.856, 1.613, 13.188], [0.2, 2.594, 21.582], [5.181, 2.62, 19.467], [7.978, 6.098, 21.77], [3.818, 7.6, 19.405], [5.445, 2.61, 21.581], [6.861, 0.852, 22.062], [2.724, 9.602, 21.769], [0.087, 9.633, 19.36], [5.487, 0.853, 23.529], [7.914, 0.91, 18.225], [5.243, 9.64, 19.481], [8.298, 7.845, 23.59], [1.378, 4.284, 19.804], [7.973, 2.604, 21.776], [3.048, 7.856, 23.588], [9.113, 2.616, 17.944], [4.195, 2.603, 23.167], [9.427, 7.726, 19.326], [1.608, 0.852, 22.063], [3.146, 6.823, 15.407], [3.047, 0.85, 23.588], [6.568, 0.838, 19.906], [0.196, 9.603, 21.577], [5.488, 7.852, 23.533], [9.384, 6.514, 13.579], [7.721, 3.615, 13.996], [3.047, 4.355, 23.598], [4.196, 6.102, 23.166], [0.043, 5.932, 19.427], [5.447, 9.598, 21.574], [6.706, 9.596, 18.093], [4.05, 9.904, 17.787], [6.534, 4.334, 19.918], [0.203, 6.097, 21.584], [9.472, 2.832, 14.998], [0.238, 0.847, 23.536], [7.97, 9.599, 21.78], [6.963, 6.086, 18.03], [0.474, 6.092, 14.871], [2.5, 7.303, 19.199], [6.541, 2.541, 17.975], [7.981, 4.266, 18.404], [6.175, 3.186, 15.045], [8.986, 0.914, 14.866], [4.283, 5.871, 17.318], [8.466, 5.264, 14.951], [9.315, 4.342, 19.915], [10.018, 9.868, 15.452], [4.075, 6.909, 16.422], [9.757, 5.337, 17.652], [8.708, 7.973, 16.232], [5.643, 1.761, 16.168], [4.796, 8.09, 16.486], [9.383, 9.159, 16.367], [1.362, 9.893, 17.917], [10.181, 4.47, 15.909], [4.56, 9.476, 16.532]]}, "structure_after_r2SCAN": {"cell_angstrom": [10.5, 10.5, 29.0], "elements": "Si O Si O O Si Si O Si O O O O Si O Si O O O O Si O Si O O Si Si Si O O O O Si O O Si O O O Si O O O Si O Si O O O O O O O Si Si O O O O O O O Si Si Si O Si O O Si O O Hf Hf Hf Hf Hf O O O Hf Hf O Hf Hf O O O O O O Hf O O O O O O Hf Hf O Hf O O O O O O Hf O O O Hf O Hf O Hf Hf O O O O O Hf O Hf O O O O O Hf Hf O Hf Hf O O O O O O O O O O B O Sc O Sc O O O O B O O Sc O B O Sc B", "tags": "11110010100100000000010111100001010100101010001010110011000111111111001122212222211122112112121211111212111212122212112122121212122112212111212211111111111111111111", "positions_angstrom": [[7.187, 4.768, 9.235], [4.883, 2.484, 11.975], [0.901, 2.01, 11.146], [10.17, 1.509, 12.068], [0.617, 8.298, 5.894], [5.634, 7.336, 8.575], [5.525, 3.949, 11.544], [6.863, 6.361, 9.024], [9.776, 8.576, 11.956], [8.092, 10.269, 7.97], [0.619, 5.64, 6.03], [4.907, 8.146, 9.808], [3.835, 1.949, 5.404], [0.667, 4.243, 6.86], [4.625, 6.351, 7.749], [8.202, 0.136, 6.376], [4.425, 3.103, 7.645], [7.179, 9.641, 5.564], [0.771, 4.534, 8.458], [8.822, 2.155, 8.604], [4.677, 1.736, 8.484], [5.985, 3.969, 9.976], [8.435, 2.931, 7.238], [2.418, 9.205, 9.914], [6.79, 4.26, 12.453], [3.194, 6.078, 11.704], [3.814, 1.425, 11.342], [1.352, 7.004, 6.49], [7.817, 1.752, 6.253], [5.42, 7.312, 5.402], [9.778, 3.491, 6.538], [10.347, 9.137, 10.517], [3.579, 0.453, 6.047], [9.539, 4.874, 12.581], [2.006, 3.444, 6.427], [3.766, 8.854, 10.753], [9.753, 10.49, 5.896], [1.272, 7.04, 8.123], [3.442, 7.686, 11.85], [5.799, 8.831, 5.969], [4.18, 10.314, 11.444], [2.869, 7.014, 5.941], [2.326, 1.811, 11.922], [7.788, 0.97, 9.019], [6.238, 1.427, 8.808], [0.658, 9.84, 6.392], [8.514, 4.502, 10.12], [2.009, 0.063, 5.837], [10.499, 6.09, 10.365], [0.725, 9.852, 8.001], [8.016, 0.59, 10.55], [8.584, 7.483, 12.16], [3.978, 0.544, 7.625], [3.627, 3.347, 6.25], [2.256, 5.603, 14.645], [0.945, 0.984, 9.897], [5.976, 8.555, 7.562], [4.214, 4.76, 5.651], [7.401, 4.099, 7.761], [2.444, 5.489, 13.038], [0.355, 7.93, 12.961], [3.773, 1.832, 9.793], [9.846, 4.734, 10.999], [1.191, 5.893, 9.284], [8.707, 0.819, 11.959], [4.536, 5.208, 11.682], [0.984, 9.884, 9.588], [2.214, 4.261, 15.649], [4.566, 9.791, 5.486], [4.319, 6.324, 6.146], [0.475, 3.538, 10.84], [2.502, 5.821, 10.239], [7.094, 3.924, 21.769], [9.682, 2.171, 22.868], [4.431, 9.174, 22.86], [2.956, 3.86, 17.625], [9.684, 9.171, 22.865], [8.535, 0.425, 23.293], [5.685, 5.672, 21.285], [2.964, 5.673, 21.48], [1.848, 3.924, 21.772], [8.119, 7.486, 17.732], [4.327, 3.972, 19.127], [10.751, 2.197, 19.17], [9.681, 5.67, 22.867], [5.726, 3.927, 23.244], [9.643, 0.351, 19.382], [1.683, 2.186, 17.633], [0.475, 7.426, 23.234], [6.7, 7.415, 19.557], [9.048, 9.907, 12.684], [1.848, 7.425, 21.764], [2.235, 5.87, 18.141], [8.534, 3.924, 23.296], [1.723, 7.498, 19.636], [0.474, 3.92, 23.242], [9.481, 9.274, 17.414], [1.63, 0.485, 19.654], [5.623, 5.628, 18.994], [2.86, 0.47, 17.998], [4.216, 2.084, 17.321], [7.097, 7.419, 21.766], [4.285, 0.474, 19.468], [2.961, 2.176, 21.484], [5.168, 10.043, 15.361], [7.818, 0.54, 15.933], [7.868, 1.587, 13.083], [0.436, 2.166, 21.286], [5.423, 2.202, 19.179], [8.216, 5.67, 21.474], [4.077, 7.2, 19.125], [5.682, 2.182, 21.284], [7.098, 0.424, 21.766], [2.961, 9.175, 21.472], [0.352, 9.214, 19.066], [5.724, 0.426, 23.233], [8.174, 0.5, 17.956], [5.512, 9.212, 19.176], [8.535, 7.417, 23.293], [1.635, 3.869, 19.51], [8.21, 2.176, 21.479], [3.284, 7.428, 23.291], [9.376, 2.2, 17.676], [4.432, 2.176, 22.87], [9.662, 7.318, 19.017], [1.845, 0.424, 21.766], [3.384, 6.586, 15.248], [3.284, 0.422, 23.292], [6.815, 0.403, 19.619], [0.433, 9.175, 21.28], [5.725, 7.424, 23.237], [9.482, 6.605, 13.759], [7.878, 3.558, 13.913], [3.284, 3.927, 23.301], [4.433, 5.675, 22.87], [0.307, 5.529, 19.157], [5.684, 9.17, 21.277], [6.996, 9.17, 17.799], [4.345, 9.507, 17.478], [6.787, 3.921, 19.62], [0.44, 5.669, 21.287], [9.65, 2.656, 14.777], [0.475, 0.419, 23.24], [8.207, 9.171, 21.484], [7.245, 5.678, 17.731], [0.686, 5.986, 14.804], [2.764, 6.888, 18.911], [6.803, 2.106, 17.729], [8.246, 3.85, 18.115], [6.416, 3.034, 15.046], [9.233, 0.73, 14.596], [4.582, 5.495, 17.043], [8.665, 5.102, 14.976], [9.577, 3.922, 19.633], [10.339, 9.753, 15.252], [4.388, 6.565, 16.188], [9.995, 4.983, 17.422], [9.003, 7.744, 15.742], [5.924, 1.415, 15.899], [5.184, 7.698, 16.238], [9.682, 8.929, 16.038], [1.644, 9.452, 17.641], [10.437, 4.233, 15.649], [4.901, 9.089, 16.236]]}, "run_times": ["melt and quench of 2 cells with the learned potential PET-MAD, 64 runs (164 atoms): 2,344 to 6,112 s each on 4 vCPUs (AMD EPYC, Intel Xeon).", "r²SCAN relaxation, 128 runs (164 atoms): 100 to 1,274 s each on 16 vCPUs (AMD EPYC, Intel Xeon).", "HSE06 single point, 4 runs (164 atoms): 484 to 896 s each on 16 vCPUs (AMD EPYC, Intel Xeon)."]}